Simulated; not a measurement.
{"material": "amorphous Si₅₅C₄₅ at 2.680 g/cm³", "family": "covalent amorphous films", "design": {"base": "C", "second": "Si", "second_percent": 55, "third": null, "third_percent": 0, "fourth": null, "fourth_percent": 0, "packing": 105}, "nominal_atomic_percent": {"C": 45.0, "Si": 55.0}, "method": "One cell of this glass, which learned potentials quenched from the melt and DFT then relaxed. One cell's values scatter about the glass's. Springs hindered gas molecules from forming while it was hot, and where there is Si they also hinder any O from bonding to C or H. The density is an input. So fast a quench leaves far more dangling bonds than a real film has, and the composition may really crystallise or unmix. VASP then calculated the cells in r²SCAN+rVV10 at one k-point, without spin. A cell counts as relaxed if no force is over 0.15 eV/Å. A learned potential proposes how the ions follow a strain or a field, and directions in which it slides are pinned. That can leave one cell's modulus a fifth too high. The moduli are Voigt's averages, an upper bound. Neighbours are counted within 0.4 Å of the sum of their covalent radii but not across four-membered rings, and their means are over the atoms other than hydrogen. The mean bond length averages each kind of bond's median, and leaves out bonds to hydrogen. The formation energy is from the elements' crystals and molecules, whose runs had their own cutoff and k-meshes, with no correction. The electrons' responses are plain r²SCAN's. The spectrum is of independent electrons on a finer mesh, with the empty bands raised by HSE06's shift. The index is at 633 nm, from ε∞ in a finite field, with that spectrum's dispersion. A defect's absorption can pull a cell's index below √ε∞.", "check_against_measurements": {"summary": "Against measurements on deposited films, at their measured densities, this method's mean error, and its root-mean-square error in a change, were: Young's modulus 15% high and 31% (9 cases, and 4 with no value); index 31% high and 76% (10 cases, and 7 with no value); dielectric constant κ 4% low and 23% (13 cases, and 1 with no value). Over amorphous materials of all sorts, they were 1% high and 2% for 50 bond lengths, and 1% high and 13% for 53 coordination numbers. The index did no better than predicting no change. No formation energy or thermal conductivity was compared.", "properties": {"Young's modulus": {"bar": "missed, with an error in a change of 31%, against a bar of 22% and 143% for predicting no change", "least_change_taken_as_resolved": "37%"}, "dielectric constant κ": {"bar": "missed, with an error in a change of 23%, against a bar of 15% and 40% for predicting no change", "least_change_taken_as_resolved": "27%"}, "mean bond length": {"bar": "missed, with an error in a change of 2.7% among films, against a bar of 2% and 22% for predicting no change", "least_change_taken_as_resolved": "4%"}, "mean coordination number": {"bar": "missed, with an error in a change of 13% (15% among films), against a bar of 10% and 69% for predicting no change", "least_change_taken_as_resolved": "17%"}}, "failed": {"refractive index": "an error in a change of 76%, against a bar of 3.5% and 18% for predicting no change"}}, "atoms_in_the_cell": {"C": 45, "Si": 55}, "density_g_per_cm3": 2.68, "youngs_modulus_gpa": 251.687, "mean_coordination": 3.94, "mean_bond_length_angstrom": 1.982, "formation_energy_ev_per_atom": 0.16, "pressure_gpa": -9.675, "static_dielectric_constant": 15.144, "refractive_index": 3.173, "bulk_modulus_gpa": 120.39, "shear_modulus_gpa": 109.28, "electronic_dielectric_constant": 9.381, "hse06_gap_between_levels_at_gamma_ev": 0.827, "failures": [], "structure_from_the_learned_potential": {"cubic_cell_side_angstrom": 10.891, "positions_angstrom": {"C": [[7.001, 9.033, 0.742], [5.176, 9.837, 9.552], [9.864, 2.605, 5.631], [8.006, 9.692, 3.706], [5.241, 8.373, 3.518], [5.645, 9.117, 6.755], [6.965, 7.24, 8.896], [2.57, 1.472, 1.986], [1.681, 2.245, 7.903], [5.231, 2.92, 1.121], [0.028, 4.628, 9.361], [10.747, 2.94, 2.57], [3.972, 1.236, 9.988], [3.576, 8.586, 0.895], [8.883, 4.689, 4.295], [6.897, 3.274, 6.565], [1.175, 2.264, 10.654], [8.649, 9.768, 8.967], [0.989, 5.035, 6.346], [3.164, 7.625, 5.837], [2.207, 2.799, 4.721], [3.537, 10.607, 4.642], [3.231, 4.222, 9.796], [6.535, 6.329, 5.717], [5.199, 5.86, 0.416], [7.543, 3.907, 1.795], [0.57, 7.711, 8.249], [0.601, 0.574, 3.979], [7.189, 1.235, 10.485], [1.812, 6.533, 0.07], [7.637, 4.351, 9.769], [8.715, 8.357, 6.628], [7.695, 0.418, 6.425], [2.875, 10.149, 7.585], [9.131, 5.311, 7.258], [9.332, 2.082, 8.444], [3.834, 7.245, 8.791], [7.689, 6.759, 2.508], [7.352, 1.794, 3.766], [5.142, 4.085, 3.984], [10.761, 10.614, 6.849], [9.601, 7.165, 10.687], [5.236, 10.889, 1.716], [3.84, 4.673, 6.702], [2.656, 4.479, 1.979]], "Si": [[4.114, 4.335, 0.682], [1.488, 3.032, 1.569], [9.307, 4.212, 2.466], [1.275, 0.637, 0.805], [8.187, 3.739, 8.026], [9.365, 5.25, 10.372], [2.445, 1.066, 3.866], [8.394, 0.454, 2.764], [5.412, 8.322, 8.485], [5.247, 7.792, 5.418], [6.172, 3.067, 2.834], [3.416, 10.436, 9.36], [5.603, 4.555, 5.772], [0.283, 9.938, 5.018], [4.209, 1.387, 1.04], [2.544, 8.155, 7.62], [2.225, 3.467, 6.502], [8.067, 8.315, 10.138], [8.122, 3.019, 4.989], [6.229, 5.639, 9.608], [10.064, 4.525, 5.773], [3.461, 7.98, 2.686], [2.707, 2.451, 9.514], [7.51, 9.654, 7.196], [1.42, 0.395, 7.6], [1.845, 6.217, 1.957], [8.769, 0.684, 9.638], [2.035, 9.467, 0.056], [3.647, 7.089, 10.706], [5.716, 0.805, 9.33], [0.028, 5.812, 7.823], [0.547, 7.733, 10.199], [9.595, 6.477, 1.685], [7.832, 6.753, 7.15], [9.13, 8.523, 4.78], [8.004, 6.345, 4.319], [0.134, 2.72, 9.084], [4.374, 10.615, 6.394], [10.047, 9.069, 7.758], [6.982, 3.045, 0.209], [0.327, 2.395, 4.364], [3.253, 4.242, 3.813], [6.542, 5.532, 1.79], [2.462, 8.97, 4.61], [1.606, 4.944, 10.203], [6.957, 0.158, 4.675], [7.032, 0.048, 1.04], [2.663, 5.803, 5.582], [6.198, 1.455, 7.041], [9.47, 1.176, 6.784], [4.168, 5.296, 8.46], [5.024, 10.276, 3.553], [7.009, 8.468, 2.583], [5.17, 9.449, 0.491], [10.553, 0.984, 2.391]]}}, "structure_relaxed_by_dft": {"cubic_cell_side_angstrom": 10.891, "positions_angstrom": {"C": [[6.987, 9.039, 0.739], [5.189, 9.851, 9.548], [9.875, 2.596, 5.632], [8.007, 9.694, 3.697], [5.259, 8.393, 3.528], [5.641, 9.14, 6.751], [6.95, 7.243, 8.884], [2.589, 1.467, 1.989], [1.672, 2.236, 7.916], [5.254, 2.929, 1.089], [0.026, 4.645, 9.407], [10.763, 2.941, 2.577], [3.983, 1.237, 9.999], [3.567, 8.619, 0.89], [8.874, 4.68, 4.32], [6.902, 3.262, 6.548], [1.188, 2.285, 10.661], [8.583, 9.756, 8.929], [0.978, 5.021, 6.35], [3.173, 7.626, 5.824], [2.209, 2.796, 4.721], [3.54, 10.608, 4.652], [3.226, 4.231, 9.773], [6.536, 6.333, 5.712], [5.179, 5.866, 0.381], [7.56, 3.89, 1.806], [0.569, 7.705, 8.251], [0.619, 0.561, 3.978], [7.217, 1.236, 10.5], [1.811, 6.526, 0.108], [7.622, 4.355, 9.739], [8.709, 8.357, 6.595], [7.708, 0.42, 6.429], [2.869, 10.162, 7.601], [9.127, 5.315, 7.266], [9.33, 2.11, 8.452], [3.821, 7.254, 8.79], [7.616, 6.742, 2.492], [7.36, 1.773, 3.76], [5.164, 4.099, 3.959], [10.75, 10.606, 6.835], [9.578, 7.193, 10.679], [5.251, 0.016, 1.741], [3.834, 4.663, 6.69], [2.704, 4.462, 1.973]], "Si": [[4.114, 4.329, 0.664], [1.521, 3.027, 1.597], [9.321, 4.221, 2.515], [1.277, 0.651, 0.785], [8.186, 3.729, 8.015], [9.311, 5.28, 10.331], [2.457, 1.067, 3.867], [8.418, 0.454, 2.763], [5.41, 8.33, 8.479], [5.252, 7.802, 5.417], [6.195, 3.049, 2.825], [3.43, 10.435, 9.371], [5.615, 4.555, 5.758], [0.286, 9.917, 5.001], [4.22, 1.396, 1.044], [2.535, 8.148, 7.619], [2.215, 3.468, 6.502], [8.036, 8.328, 10.121], [8.134, 2.991, 4.989], [6.219, 5.641, 9.592], [10.056, 4.526, 5.787], [3.512, 7.92, 2.675], [2.717, 2.456, 9.519], [7.528, 9.656, 7.217], [1.432, 0.413, 7.487], [1.861, 6.208, 2.084], [8.898, 0.644, 9.726], [2.015, 9.472, 0.059], [3.627, 7.084, 10.725], [5.753, 0.816, 9.348], [0.022, 5.808, 7.848], [0.542, 7.729, 10.216], [9.402, 6.438, 1.629], [7.832, 6.757, 7.146], [9.128, 8.527, 4.751], [7.986, 6.328, 4.306], [0.114, 2.739, 9.107], [4.385, 10.629, 6.395], [10.029, 9.047, 7.76], [7.003, 3.044, 0.213], [0.335, 2.387, 4.364], [3.271, 4.227, 3.798], [6.47, 5.519, 1.792], [2.474, 8.957, 4.578], [1.615, 4.957, 10.224], [6.982, 0.143, 4.697], [7.039, 0.063, 1.046], [2.653, 5.803, 5.562], [6.216, 1.467, 7.05], [9.47, 1.185, 6.812], [4.146, 5.31, 8.443], [5.034, 10.279, 3.565], [6.982, 8.471, 2.58], [5.163, 9.473, 0.503], [10.572, 0.994, 2.387]]}}, "run_times": ["melt and quenches on learned NEPs in LAMMPS, and an anneal on PET-MAD-S 1.6, 6 runs (100 atoms): 3,962 to 5,301 s each on 4 vCPUs (AMD EPYC).", "r²SCAN+rVV10 relaxation in VASP, 6 runs (100 atoms): 274 to 1,040 s each on 16 vCPUs (AMD EPYC, Intel Xeon).", "r²SCAN response to a field in VASP, 3 runs (100 atoms): 1,389 to 1,871 s each on 16 vCPUs (AMD EPYC).", "r²SCAN+rVV10 force constants in VASP, 3 runs (100 atoms): 301 to 545 s each on 16 vCPUs (AMD EPYC, Intel Xeon).", "r²SCAN+rVV10 elastic constants in VASP, 6 runs (100 atoms): 527 to 975 s each on 16 vCPUs (AMD EPYC, Intel Xeon).", "HSE06 levels in VASP, 4 runs (100 atoms): 59 to 127 s each on 16 vCPUs (AMD EPYC, Intel Xeon).", "r²SCAN optical spectrum in VASP, 4 runs (100 atoms): 261 to 463 s each on 16 vCPUs (AMD EPYC, Intel Xeon).", "r²SCAN response to a field in VASP, with no result: 72 s on 16 vCPUs (AMD EPYC)."]}